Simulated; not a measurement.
{"reaction": "PH2(NHMe) → PH2 + NHMe", "what": "Loss of NHMe from (methylamino)phosphine as a radical, in the gas", "ligands": {"NHMe": "methylamido"}, "about": "Each species is calculated as one uncharged molecule in vacuum, in its lowest form found, whatever its form in a real solid, liquid or vapour. Molecules are chosen to fill series, and some have never been made.", "series": ["Loss of NHMe from MH2(NHMe) as a radical, in the gas", "Loss of X from PH2X as a radical, in the gas", "Loss of NHMe from P(NHMe)Z2 as a radical, in the gas"], "method": {"program": "The DFT code, in Gaussian basis sets, with all electrons and scalar relativity (X2C).", "structures": "Shapes, conformers and spins were searched with the learned potential OrbMol-v2. The lowest few of each spin were then relaxed in PBE0-D3(BJ), which also gave the harmonic vibrations. That used x2c-TZVPPall on C and H, and the energies' basis on other atoms.", "energies": "Single points on those structures, each with a search for lower electronic states, in x2c-TZVPPall (quadruple zeta from K on) with added diffuse functions, and with no counterpoise correction. Open shells are unrestricted, and so is a singlet where that lowers it. Each species has the spin that is lowest in ωB97M-V, which is the main method. ωB97M(2) is a double hybrid.", "CCSD(T)": "On restricted Hartree–Fock orbitals, in x2c-TZVPPall, plus MP2's change on going to x2c-QZVPPall with added diffuse functions. Hf to Hg instead have cc-pwCVTZ-PP and cc-pwCVQZ-PP, with core potentials. The valence is correlated, with any shells just under it, and the rest is frozen. It isn't extrapolated to a complete basis.", "thermal_terms": "An ideal gas at 1 bar, of rigid rotors with PBE0-D3(BJ)'s unscaled harmonic vibrations. The entropy of modes under about 100 cm⁻¹ is damped by Grimme's formula. Only one conformer counts, so entropies and free energies of floppy molecules are rough. All the methods share these terms, and the spin–orbit shift.", "charges_and_bond_orders": "Intrinsic charges and spin populations come from the DFT code's own form of intrinsic atomic orbitals, and bond orders are Wiberg–Mayer indices in similar orbitals.", "spin_orbit_coupling": "Only degenerate radicals' first-order lowering is counted, from their PBE0 orbitals, or for a free atom from the DFT code's built-in PBE atom."}, "check_against_measurements": "This reaction counts as unchecked, as the check had too few cases like it. On 36 measured main-group bond enthalpies (nearly all to H, halogens or alkyls, and none of them to Ga or In), ωB97M-V is off by a mean of 10 kJ/mol (3.1%), and passes the marks that were set beforehand.", "check_of_the_search": "Of 139 random reactions that were searched again, with 2.5 times the effort and other random starts, 0 of 263 species and 2 of 32 saddles came out over 4 kJ/mol lower. The largest fall in a barrier was 41 kJ/mol (13%). The reaction enthalpies moved by a mean of 0.1 kJ/mol (0.04%). That leaves out 1 whose repeat hadn't ended.", "products_less_reactants": {"enthalpy_at_298_K_kJ_per_mol": {"ωB97M-V": 305.9, "PBE0-D3(BJ)": 291.3, "r²SCAN-D4": 273.5, "ωB97M(2)": 308.0, "CCSD(T)": 297.7}, "agreement": "The 5 values agree on its sign. They span 35 kJ/mol, or 11% of ωB97M-V's.", "its_parts_kJ_per_mol": {"ωB97M-V electronic energy": 325.7, "spin–orbit shift": 0.0, "PBE0-D3(BJ) zero-point energy": -26.1, "heating to 298 K": 6.3}, "PBE0-D3(BJ)_entropy_at_298_K_J_per_mol_K": 164, "ωB97M-V_Gibbs_energy_at_1_bar_kJ_per_mol": {"298 K": 257, "500 K": 223, "700 K": 190}, "D3(BJ)_dispersion's_part_of_PBE0's_value_kJ_per_mol": 6.8}, "the_broken_bond_in_PBE0-D3(BJ)": {"ligand": "NHMe", "distances_Å": {"P–N": 1.695}, "bond_order": 0.98, "relaxed_force_constant_N_per_m": 368, "ligand's_intrinsic_charge_e": -0.26, "ligand's_Bader_charge_e": -0.68, "electronic_energy_to_part_the_unrelaxed_fragments_kJ_per_mol": 318, "their_relaxation_afterwards_kJ_per_mol": {"the rest": 0, "the ligand": -8}}, "ceilings_on_the_rate": {"method": "A rough ceiling, as no path was searched: the equilibrium constant, times the rate at which the two products would rejoin if every collision of hard spheres 5 Å across did so, and at most kT/h. A barrier to rejoining, a change of spin or the need to line up makes the real rate lower, perhaps by powers of ten. It's the forward rate alone, in the high-pressure limit, so a small molecule at a reactor's pressure can be far slower, and a surface far faster. The rates aren't checked against measurements, and an error of 10 kJ/mol changes one 8-fold at 300 °C. The methods share their entropies, whose error can be tenfold too, and isn't in the spread.", "200 °C": {"log10_of_the_rate_per_s": {"ωB97M-V": -15.2, "PBE0-D3(BJ)": -13.6, "r²SCAN-D4": -11.6, "ωB97M(2)": -15.4, "CCSD(T)": -14.3}, "spread_across_methods_in_powers_of_ten": 3.8, "in_ωB97M-V": {"set_by": "the products' parting", "ΔH_kJ_per_mol": 306, "log10_of_the_prefactor_of_exp(−ΔH/RT)_per_s": 18.7}}, "300 °C": {"log10_of_the_rate_per_s": {"ωB97M-V": -9.3, "PBE0-D3(BJ)": -8.0, "r²SCAN-D4": -6.4, "ωB97M(2)": -9.5, "CCSD(T)": -8.6}, "spread_across_methods_in_powers_of_ten": 3.1, "in_ωB97M-V": {"set_by": "the products' parting", "ΔH_kJ_per_mol": 306, "log10_of_the_prefactor_of_exp(−ΔH/RT)_per_s": 18.6}}, "400 °C": {"log10_of_the_rate_per_s": {"ωB97M-V": -5.2, "PBE0-D3(BJ)": -4.1, "r²SCAN-D4": -2.7, "ωB97M(2)": -5.4, "CCSD(T)": -4.6}, "spread_across_methods_in_powers_of_ten": 2.7, "in_ωB97M-V": {"set_by": "the products' parting", "ΔH_kJ_per_mol": 306, "log10_of_the_prefactor_of_exp(−ΔH/RT)_per_s": 18.5}}}, "species": [{"species": "PH2(NHMe)", "name": "(methylamino)phosphine", "formula": "CH6NP", "spin": "singlet", "starts_relaxed": {"by the learned potential": 24, "by DFT, until clearly higher": 1}, "in_PBE0-D3(BJ)": {"bonds_to_the_centre": [{"ligand": "H", "count": 1, "distances_Å": {"P–H": 1.422}, "bond_order": 0.95, "relaxed_force_constant_N_per_m": 320, "ligand's_intrinsic_charge_e": -0.03}, {"ligand": "H", "count": 1, "distances_Å": {"P–H": 1.434}, "bond_order": 0.93, "relaxed_force_constant_N_per_m": 297, "ligand's_intrinsic_charge_e": -0.06}, {"ligand": "NHMe", "count": 1, "distances_Å": {"P–N": 1.695}, "bond_order": 0.98, "relaxed_force_constant_N_per_m": 368, "ligand's_intrinsic_charge_e": -0.26}], "angles_degrees": {"H–P–H": [92], "H–P–N": [98, 102]}, "centre's_charge_e": {"intrinsic": 0.35, "Bader": 1.75}, "dipole_moment_D": 1.58, "highest_filled_level_eV": -7.04, "orbital_gap_eV": 6.73, "zero_point_energy_kJ_per_mol": 189.9, "entropy_at_298_K_J_per_mol_K": 293, "strongest_harmonic_infrared_bands_[cm⁻¹,km/mol]": [[481, 83], [1177, 53], [2290, 124], [2371, 76], [2997, 64]], "atoms_Å": "P 0.000 0.000 0.000; H 0.562 0.294 1.273; H 1.297 -0.144 -0.595; C 0.536 2.649 -0.518; N -0.431 1.577 -0.449; H 0.039 3.589 -0.767; H 1.330 2.469 -1.256; H 1.011 2.771 0.457; H -1.128 1.601 -1.174"}}, {"species": "PH2", "name": "phosphorus dihydride", "formula": "H2P", "spin": "doublet", "⟨S²⟩_in_ωB97M-V": 0.753, "starts_relaxed": {"by the learned potential": 8, "by DFT, until clearly higher": 3}, "in_PBE0-D3(BJ)": {"bonds_to_the_centre": [{"ligand": "H", "count": 2, "distances_Å": {"P–H": 1.423}, "bond_order": 1.0, "relaxed_force_constant_N_per_m": 329, "ligand's_intrinsic_charge_e": 0.01}], "angles_degrees": {"H–P–H": [91]}, "centre's_charge_e": {"intrinsic": -0.02, "Bader": 1.03}, "centre's_intrinsic_spin_population": 1.05, "dipole_moment_D": 0.58, "highest_filled_level_eV": -7.24, "orbital_gap_eV": 4.13, "zero_point_energy_kJ_per_mol": 35.3, "entropy_at_298_K_J_per_mol_K": 213, "strongest_harmonic_infrared_bands_[cm⁻¹,km/mol]": [[1116, 17], [2388, 48], [2398, 57]], "atoms_Å": "P 0.000 0.000 0.000; H -0.328 -0.285 1.355; H 1.155 -0.830 0.067"}}, {"species": "NHMe", "name": "methylaminyl radical", "formula": "CH4N", "smiles": "C[NH]", "spin": "doublet", "⟨S²⟩_in_ωB97M-V": 0.754}], "run_times": ["search over shapes, conformers and spins, with the learned potential OrbMol-v2, 3 runs (3 to 9 atoms): 6 to 19 s each on 4 vCPUs (AMD EPYC).", "PBE0-D3(BJ) relaxations and vibrations, in the DFT code, 3 runs (3 to 9 atoms): 12 to 44 s each on 4 vCPUs (AMD EPYC, Intel Xeon).", "single points in four functionals, with PBE0's charges and bond orders, in the DFT code, 3 runs (3 to 9 atoms): 11 to 40 s each on 4 vCPUs (AMD EPYC).", "CCSD(T) in a triple-zeta basis, and MP2 in a quadruple-zeta one, in the DFT code (9 atoms): 12 s on 8 vCPUs (AMD EPYC).", "CCSD(T) in a triple-zeta basis, and MP2 in a quadruple-zeta one, in the DFT code, 2 runs (3 to 6 atoms): 4 to 11 s each on 4 vCPUs (AMD EPYC).", "PBE0-D3(BJ) single points of the two unrelaxed fragments, in the DFT code (3 atoms): 7 s on 4 vCPUs (AMD EPYC)."]}